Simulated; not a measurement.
{"formula": "NbSbO4", "space_group": "Pna2_1", "property": "point defect", "of": {"defect": "interstitial H"}, "method": {"name": "r²SCAN supercell at one k-point, searched from several starting structures in PBEsol, corrected for its size, and set against HSE06's band edges", "program": "VASP 6.6.1, with our DFT code for the band edges and the permittivity, and pydefect 0.10.1 for the correction", "known_error": "Hydrogen's levels were 0.07 eV from measured ones on average in eight semiconductors, though in wide gaps it came out deep where a shallow state is also seen; formation energies were 0.5 eV off for Schottky and Frenkel pairs, nearly all in halides, and a like calculation of neutral oxygen vacancies was 0.8 eV off."}, "notes": ["Charges from +1 to −1 were calculated, in a supercell of 96 atoms whose images lie 11.1 Å apart. There, at one mean-value k-point, away from Γ, VASP relaxed twelve defect structures with PBEsol, and then, with r²SCAN, the best at each charge that the defect held. A relaxation stops, often at its first step in the second functional, once it is predicted to gain under 4 meV more in the first or 8 meV in the second, and that gain is counted. One that runs out of steps may have up to 50 meV left. The size correction (after Kumagai and Oba) uses a static permittivity of 28 to 127 by axis.", "Only its likeliest places were calculated, so a lower one may have been missed. Only the nearest neighbours are listed, so longer bonds may be left out. In such a compound of Nb, HSE06's gap may be too wide as well as too narrow, and the levels' depths err with it. The edges' error also passes into the formation energies of charged states, and of those with a shallow or localised carrier.", "The remaining notes are on the crystal's structure and ground state.", "The gap in r²SCAN is typically 20 to 30% too narrow, by our tests."], "values": {"host_band_gap_eV": 3.73, "stable_charges": [1, -1], "transition_levels": [{"charges": "+1/-1", "above_valence_band_eV": 2.99, "below_conduction_band_eV": 0.73}], "formation_energy_with_fermi_level_at_valence_band_top_eV": {"+1": -1.48, "-1": 4.5}, "formation_energy_with_fermi_level_in_mid_gap_eV": 0.39, "growth_for_these_energies": {"favours_the_defect": "most", "chemical_potentials_from_elements_at_0_K_eV": {"H": -0.71}, "in_equilibrium_with": ["H₂ gas at 1000 K and 1 bar"]}}, "structure": {"cell": {"a": 5.567, "b": 4.93, "c": 11.915}, "sites": [["Nb", "4a", 0.1066, 0.014, 0], ["Sb", "4a", 0.0405, 0.4521, 0.253], ["O", "4a", 0.0768, 0.7025, 0.4361], ["O", "4a", 0.138, 0.2188, 0.5373], ["O", "4a", 0.1474, 0.8343, 0.8359], ["O", "4a", 0.1729, 0.1667, 0.1462]], "relaxed_in": "r²SCAN", "starting_structure": "a measured one from the Crystallography Open Database"}, "ground_state": {"method": "r²SCAN", "program": "our DFT code", "energy_above_hull_meV_per_atom": 0, "magnetic_order": "none"}, "notes_on_the_results": {"notes": ["Aligned by the mean electrostatic potential, HSE06's valence-band top lies 0.42 eV below r²SCAN's, and its conduction-band bottom 0.38 eV above r²SCAN's, whose gap is 2.92 eV with the supercell's settings. These values leave out spin–orbit coupling, which narrows the ground state's gap by 0.02 eV. Unless it is said below, a deep level stays put while those edges move, so its depth changes by that edge's shift.", "The level (+1/−1) takes more than one electron at once (negative U), and there the charge 0 lies 0.19 eV higher with its electron self-trapped (and its self-interaction taken out).", "At a charge of +1, it has 1 O at 0.98 Å. At a charge of −1, it has 2 Sb at 1.84 to 1.95 Å.", "The following capture's numbers are only for information, and aren't settled, since one of its two states is never stable. At a charge of 0 the defect can capture a hole from the valence-band top, which frees 3.19 eV. The atoms then move, by 1.6 amu^½ Å in mass-weighted distance, and give 0.47 eV to phonons, so the emission peaks at 2.72 eV. Of that relaxation, 0.27 eV is the correction for the cell's size, mostly for the ions' polarisation beyond it. The motion and its forces are only those within the cell. By the forces that set off that motion, the phonons' mean energy is 69 meV, and so the Huang–Rhys factor is 6.8. That makes the band 0.42 eV wide at half its height in the cold, and 0.45 eV at 300 K. The two states' parabolas cross 4.0 eV up, which is the classical barrier to capture without light. Any error in HSE06's gap passes into these energies. This capture is at the level (+1/0), 3.19 eV above the valence-band top and 0.54 eV below the conduction-band bottom. That isn't among the levels above, since the state at a charge of 0 misses being stable by 0.19 eV where it comes nearest. In that state the electron traps itself. 30% of its orbital is on one Nb, with 56% in all on five more Nb, up to 5.5 Å away. The first Nb's 6 bonds to O, of 1.90 to 2.17 Å, change by between −0.03 and +0.07 Å. Farther out, one H at 5.71 Å moves most, by 0.14 Å.", "With the Fermi level at the valence-band top, the formation energy is 1.71 eV at a charge of 0. By these runs that charge is never stable.", "H₂ is taken as no richer than at 1000 K and 1 bar, and all else is at 0 K. Steam and hydrogen's other gaseous compounds are counted only as solids at 0 K, so in a crystal that hydrogen reduces easily the true formation energy is higher. With the Fermi level less than 1.48 eV above the valence-band top its energy is below zero, so it would form until it had pushed the Fermi level back."]}, "run_times": {"this_property": ["Our DFT code, r²SCAN single point (24 atoms, 24 k-points): 15 s on 4 vCPUs (AMD EPYC).", "Our DFT code, HSE06 single point (24 atoms, 24 k-points): 84 s on 16 vCPUs (AMD EPYC).", "Our DFT code, HSE06 single point with band energies (24 atoms, 24 k-points, bands at 1 k-point): 95 s on 16 vCPUs (AMD EPYC).", "Our DFT code, r²SCAN single point with band energies (24 atoms, 64 k-points, bands at 4 k-points): 27 s on 4 vCPUs (AMD EPYC).", "Our DFT code, r²SCAN DFPT Γ-point phonons, permittivity and Born charges with their ground state (24 atoms, 24 k-points, further k-points of its own for the field's response): 3.2 min on 16 vCPUs (Intel Xeon).", "Our DFT code, r²SCAN DFPT Γ-point phonons with their ground state (24 atoms, 120 k-points): 7.3 min on 16 vCPUs (Intel Xeon).", "pydefect, finite-size charge corrections, 18 runs: 2 to 5 s each on 4 vCPUs (AMD EPYC), summing to 50 s.", "Its runs, timed or not, include those on the perfect crystal, and any on an element, but not those behind its hull of competing phases."]}}